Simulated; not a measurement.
{"material": "amorphous BeTiO₃ on Si", "family": "amorphous insulators on silicon, germanium and other cubic channels", "design": {"channel": "Si", "host": "Be", "guest": "Ti", "share": 0.5, "nitrogen": 0}, "what": "band alignment of amorphous BeTiO₃ and Si(001), as the mean of 10 stacks", "method": "A stack is periodic, with two abrupt interfaces on Si(001), and has no native oxide, interlayer, hydrogen or fixed charge. The insulator has just enough extra anions to take the electrons of the faces' cut bonds. The insulator was melted and quenched between the faces by the learned potential PET-MAD, with every mass set to 25 u, under restraints that keep the channel whole, its back bonds free of anions, the anions apart and the film unpolarised. Then r²SCAN relaxed it for up to about eight steps at one k-point, with the channel's inner planes held, and lined up the two sides by the potentials at their atoms. The insulator's edges are medians over 6 cells of the glass alone, which PET-MAD quenched and r²SCAN relaxed. They are from PBE0 with 1/ε∞ of exact exchange, in one snapshot of PET-MAD's zero-point and 300 K vibrations. The channel's edges are HSE06's at r²SCAN's lattice, with the valence edge raised as spin–orbit coupling raises r²SCAN's. The code is our DFT code, but for the channel's lattice and spin–orbit shift and the glass's ε∞, which are VASP's. The optical permittivity is from r²SCAN in VASP.", "check_against_measurements": {"summary": "This method failed its check, against internal photoemission from one group on 12 channels and photoemission from seven groups on silicon. Between channels, a change in the insulator's conduction edge over the channel's valence edge was 0.68 eV off (root mean square), where 0.5 was allowed and predicting no change gives 0.70. A change of insulator was 0.69 eV off for electrons, against 0.64, and 0.87 for holes, against 0.92. Without silica, both were about twice as far off as predicting no change. Against internal photoemission, the conduction edges of insulators other than silica lay 0.5 eV too low on silicon, on average, and 0.5 eV too high on germanium. Barriers for holes were 0.7 eV too high on average, and Al₂O₃'s and HfO₂'s on silicon 0.9 to 2.3 eV too high. Nine of the alloy channels weren't compared, SiGe among them. The channel's gap, which the barrier for electrons subtracts, is unchecked, as are the density, the permittivity and the bonds.", "properties": {}}, "caveats": ["The potential feels no long-range field, and it sets where the ions near the interface end up, and so the interface's dipole. Melting eight pairs again in r²SCAN moved their mean barriers by up to 0.7 eV, and the standard errors leave that out.", "A stack has a gap if r²SCAN gives it over 0.3 eV at its one k-point. The others are averaged in, and the mean is unsound if they are the majority.", "By our own rule, a cell is partly crystallised if its cations' strongest Bragg peak is over half a perfect crystal's. Glassy ones have 0.15 to 0.4 of it, and some lie between.", "The hybrid's gaps of these glasses can miss those of real films by about 2 eV either way. Silica's is 9.9 eV against a measured 8.9 (Afanas'ev and Stesmans, 2000)."], "against_photoemission": "This very pair wasn't compared. In the check's TiO₂ on Si, the barrier for holes is 1.13 eV above one group's measured value. This design may miss by another amount.", "percent_of_stacks_with_a_gap": 20.0, "channel_gap_ev": 1.117, "values": {"electron_barrier_ev": null, "hole_barrier_ev": null, "insulator_gap_ev": 5.203, "density_g_cm3": 3.005, "optical_permittivity": 3.863}, "standard_errors_of_sampling": {"electron_barrier_ev": 0.103, "hole_barrier_ev": 0.075, "insulator_gap_ev": 0.142, "density_g_cm3": 0.082, "optical_permittivity": 0.112}, "standard_deviation_between_stacks_ev": 0.108, "with_the_glass_edges_from": {"r2scan": {"electron_barrier_ev": null, "hole_barrier_ev": null}, "hse06": {"electron_barrier_ev": null, "hole_barrier_ev": null}, "dielectric_dependent_pbe0_at_rest": {"electron_barrier_ev": null, "hole_barrier_ev": null}}, "partly_crystallised_but_counted_with_the_rest": {"stacks": "0 of 10", "cells_of_the_glass": "0 of 6"}, "definitions": "The barrier for holes is the channel's valence edge less the insulator's, and that for electrons is the insulator's conduction edge less the channel's. By our own rule, the glass's valence edge passes over one filled level for every 20 anions, which in oxides usually puts it 0.2 to 0.7 eV under the highest, and with nitrogen can put it further. Its conduction edge passes over up to as many empty levels that are spread over fewer than ten atoms.", "notes_on_the_results": {"why_null": "Most of this design's stacks have no gap, so charge can cross their interfaces and pin the line-up. The mean barriers are left null, as are those of each stack with no gap."}, "run_times": ["r²SCAN and HSE06 on the channel's crystal in our DFT code (8 atoms): 26 s on 16 vCPUs (Intel Xeon).", "melt, quench and vibrations of the glass with PET-MAD, 6 runs (120 atoms): 2,001 to 2,997 s each on 4 vCPUs (AMD EPYC, Intel Xeon).", "r²SCAN relaxation of the glass in our DFT code, 6 runs (120 atoms): 255 to 1,014 s each on 16 vCPUs (AMD EPYC, Intel Xeon).", "levels of the glass in our DFT code, once with HSE06 and twice with dielectric-dependent PBE0, 6 runs (120 atoms): 254 to 688 s each on 16 vCPUs (AMD EPYC, Intel Xeon).", "melt and quench of the insulator on the channel with PET-MAD, 10 runs (234 atoms): 1,028 to 6,361 s each on 16 vCPUs (AMD EPYC).", "r²SCAN relaxation of the stack in our DFT code, 10 runs (234 atoms): 130 to 381 s each on 16 vCPUs (AMD EPYC, Intel Xeon)."]}